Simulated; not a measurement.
{"formula": "Y7Rh3", "space_group": "P6_3mc", "property": "relaxed structure and formation energy", "method": {"name": "r²SCAN", "program": "dft", "known_error": "On alloys and other crystals with few anions or none in our tests, it missed measured formation enthalpies by 0.05 eV per atom and volumes by 1.5% on average. Its competing phases and elements may have used one too. Put on one zero, their energies agreed within 0.13 meV per atom in nine of ten, but about one magnetic run in fifty ended in another state."}, "notes": ["A learned potential took the relaxation's first steps, and DFT finished it. No distortion of lower symmetry was looked for, except any that an order of spins or orbitals brings, so the crystal may be unstable against one.", "The hull is built from a list of measured and predicted phases of these elements, in the same method. Most of those were relaxed by a learned potential and then loosely by DFT, which in a few left the potential's cell as it was.", "In our tests the cohesive energies of 22 transition metals missed by 0.4 eV per atom on average, and a compound carries its elements' errors in proportion.", "The states at the Fermi level are averaged over about 0.1 eV.", "A label such as Y1 counts that element's sites, in the structure's order.", "The formation energy is relative to hcp Y (ferromagnetic in r²SCAN, unlike the real metal; the moments lower it by about 40 meV per atom) and fcc Rh.", "A real form can lie above another if it is made at high pressure or temperature. DFT can also misrank two forms, as r²SCAN puts rutile above anatase, and hcp Co above bcc."], "caution": "Some of these results are doubtful; see the notes after them.", "values": {"formation_energy_eV_per_atom": -0.607, "energy_above_hull_meV_per_atom": 6, "cohesive_energy_eV_per_atom": 5.12, "band_gap_eV": 0.0, "states_at_fermi_level_per_eV_per_atom": 0.62, "unenhanced_sommerfeld_coefficient_mJ_per_K2_per_mol_of_atoms": 1.45, "density_g_per_cm3": 5.94, "volume_Å3_per_atom": 26.02, "magnetic_order": "ferromagnetic", "kind_of_order_is_decided_in_this_method": true, "net_moment_μB_per_formula_unit": 0.31, "dimensions_of_bonding": 3, "is_polar": true, "nearest_neighbours_Å": {"Y–Rh": 2.81}, "neighbours": {"Y1": "3 Rh at 2.81 Å and 12 Y at 3.55 to 3.88 Å", "Y2": "3 Rh (1 at 2.86 and 2 at 2.87 Å) and 11 Y (4 at 3.67, 2 at 3.73 and 5 at 3.77 Å) [1 more Rh at 3.75 Å]", "Y3": "4 Rh (2 at 2.81 and 2 at 3.48 Å, the nearest two 98° apart) and 10 Y at 3.42 to 3.73 Å", "Rh": "8 Y (6 at 2.81 to 2.87 and 2 at 3.48 Å)"}, "lowest_mixture_of_other_formulas": [{"formula": "Y5Rh2", "space_group": "C2/c", "share_of_atoms": 0.84, "formation_energy_eV_per_atom": -0.586, "structure_is_by_analogy": true}, {"formula": "Y5Rh3", "space_group": "P4/ncc", "share_of_atoms": 0.16, "formation_energy_eV_per_atom": -0.737, "structure_is_by_analogy": true}], "energy_above_that_mixture_meV_per_atom": 4}, "measured": ["Measured: band gap 0 eV (hP20 (Fe3Th7 type), a metal, no gap)."], "structure": {"cell": {"a": 9.823, "c": 6.229}, "sites": [["Y", "2b", "1/3", "2/3", 0], ["Y", "6c", 0.1246, 0.8754, 0.2037], ["Y", "6c", 0.4582, 0.5418, 0.5208], ["Rh", "6c", 0.1892, 0.8108, 0.7798]], "relaxed_in": "r²SCAN", "before_relaxation": {"source": "a calculated one from the Materials Project", "space_group": "P6_3mc", "cell": {"a": 9.814, "c": 6.239}, "sites": [["Y", "2b", "1/3", "2/3", 0], ["Y", "6c", 0.1241, 0.8759, 0.2051], ["Y", "6c", 0.4583, 0.5417, 0.52], ["Rh", "6c", 0.1893, 0.8107, 0.7827]]}}, "notes_on_the_results": {"notes": ["The crystal lies 6 meV per atom above another structure of this formula, one built by analogy with a form of Pr₇Ru₃, in space group Pnma. That structure has a formation energy of −0.613 eV per atom and 26.3 Å³ per atom, and is listed with 40 atoms in its primitive cell. On its own mesh of k-points, that structure's gap is zero in r²SCAN.", "The relaxed crystal is itself among the listed phases, one from the Materials Project, and the Materials Project or the COD lists a sample in its space group.", "DFT often gives a metal weak moments that the real one lacks, so this one's may not be real."]}, "run_times": {"relaxation_and_ground_state": ["r²SCAN single point, 2 runs (20 atoms): 29 s (96 k-points, light settings) and 79 s (36 k-points, spin-polarised) on 4 vCPUs (AMD EPYC).", "r²SCAN single point, 10 runs (20 atoms): from 16 s (200 k-points) to 84 s (200 k-points, spin-polarised) on 16 vCPUs (AMD EPYC), summing to 6.0 min.", "r²SCAN relaxation, 2 runs (20 atoms, 96 k-points): 24 s (5 steps) and 74 s (spin-polarised, 4 steps) on 16 vCPUs (AMD EPYC).", "r²SCAN single point with band energies (20 atoms, 200 k-points, bands at 72 k-points, spin-polarised): 2.2 min on 16 vCPUs (AMD EPYC).", "Together these used 2.8 vCPU-hours."]}}